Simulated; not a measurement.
{"formula": "ScAuSn", "space_group": "P6_3mc", "property": "plasma frequency and Fermi velocity", "method": {"name": "r²SCAN", "program": "The DFT code and BoltzTraP2 26.3.1", "known_error": "In our tests on 28 metals, its plasma frequencies missed the measured ones by 13% in the median and were mostly too high, most of all in the magnets Fe and FeSn, at 1.7 and 2.6 times the measured."}, "notes": ["BoltzTraP2 interpolated the bands from 308 irreducible k-points. The sums over the Fermi surface are at 300 K, without spin–orbit coupling. The plasma frequency is Drude's, unscreened. All electrons are taken to have one mean free path λ, which isn't calculated. Correlations that make electrons heavier are left out."], "caution": "Some of these results are doubtful; see the notes after them.", "structure": {"cell": {"a": 4.543, "c": 7.205}, "sites": [["Sc", "2a", 0, 0, 0], ["Au", "2b", "1/3", "2/3", 0.157], ["Sn", "2b", "1/3", "2/3", 0.7695]], "relaxed_in": "r²SCAN", "starting_structure": "a calculated one from the Open Quantum Materials Database"}, "values": {"plasma_frequency_eV": 1.48, "rms_fermi_velocity_1e5_m_per_s": 3.37, "resistivity_times_mean_free_path_1e-16_ohm_m2": 97.5, "lowest_plasma_frequency_eV": 1.03, "highest_plasma_frequency_eV": 1.66, "resistivity_times_mean_free_path_along_best_axis_1e-16_ohm_m2": 83.0, "resistivity_times_mean_free_path_along_worst_axis_1e-16_ohm_m2": 150}, "ground_state": {"method": "r²SCAN", "program": "dft", "energy_above_hull_meV_per_atom": 95, "magnetic_order": "none"}, "notes_on_the_results": {"notes": ["The plasma frequency is 1.66 eV in the ab plane and 1.03 along c, with a root mean square of 1.48. On their own k-mesh, these sums have 0.16 states per eV and atom at the Fermi level.", "The resistivity times λ is 83.0 × 10⁻¹⁶ Ω m² in the ab plane and 150 along c, with a harmonic mean of 97.5.", "In this method it has few carriers, whose number rests on a slight overlap of the bands, so these figures are only rough.", "The remaining notes are on the crystal's structure and ground state.", "The crystal lies 95 meV per atom above another structure of this formula, a measured one (COD 1510293) in space group F-43m."]}, "run_times": {"this_property": ["r²SCAN single point with band energies, 2 runs (6 atoms, 486 k-points): 18 s (bands at 56 k-points) and 31 s (bands at 135 k-points) on 4 vCPUs (Intel Xeon).", "r²SCAN single point with band energies, 3 runs (6 atoms, 486 k-points): from 6 s to 16 s (both of those: bands at 320 k-points) on 16 vCPUs, summing to 33 s.", "BoltzTraP2, band interpolation and Boltzmann transport, 3 runs (6 atoms): from 3 s (3 bands, 56 irreducible k-points) to 5 s (4 bands, 308 irreducible k-points) on 4 vCPUs (AMD EPYC), summing to 11 s.", "Together these used 13 vCPU-minutes."]}}